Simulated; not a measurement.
{"formula": "Ta3GeC", "space_group": "Cmcm", "property": "Bader charges", "method": {"name": "r²SCAN, with Bader's analysis of the density", "program": "our DFT code", "known_error": "In our tests on over 100 crystals, our DFT code's and VASP's mean charges of an element differed by 0.01 e in the median, and by about 0.3 e at most, in perchlorates, where our DFT code's match a calculation with all the electrons."}, "notes": ["Sites are numbered by element in the order of the structure's list, and are given only where an element's atoms differ by 0.05 e or more.", "A Bader charge is not an oxidation state: in a salt it's usually smaller, and in an alloy it also counts how the atoms share the space.", "Our own script averages the atoms' charges, and gives any maximum of the density on a bond between two like atoms of a non-metal or metalloid to those atoms.", "Electrons between the atoms, as in an electride, count as an atom's unless the density has a maximum there.", "The values leave out spin–orbit coupling."], "structure": {"cell": {"a": 3.32, "b": 10.577, "c": 8.274}, "sites": [["Ta", "4c", 0, 0.0516, 0.25], ["Ta", "8f", 0, 0.3659, 0.0533], ["Ge", "4c", 0, 0.7428, 0.25], ["C", "4a", 0, 0, 0]], "relaxed_in": "r²SCAN", "starting_structure": "a calculated one from the Open Quantum Materials Database"}, "values": {"mean_charges_e": {"Ta": 1.14, "Ge": -1.4, "C": -2.03}, "charges_of_unlike_sites_e": {"Ta1": 1.21, "Ta2": 1.11}, "mean_basin_volumes_Å3": {"Ta": 14.3, "Ge": 18.4, "C": 11.3}}, "ground_state": {"method": "r²SCAN", "program": "our DFT code", "energy_above_hull_meV_per_atom": 0, "magnetic_order": "none"}, "run_times": {"this_property": ["Our DFT code, r²SCAN single point with Bader charges (10 atoms, 600 k-points): 34 s on 4 vCPUs (AMD EPYC)."]}}